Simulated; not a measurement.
{"material": "HfO2 with Gd on 12.5% of the cation sites, Ti on 6.25% of the cation sites and compensating vacancies on 3.12% of the O sites, stress-free", "series": ["Fluorite oxides with 4 Gd on cation sites, 2 Ti on cation sites and 2 anion vacancies, in a cell of 32 formula units, stress-free: the host changes", "HfO2 with 4 X on cation sites, 2 Ti on cation sites and 2 anion vacancies, in a cell of 32 formula units, stress-free: the element X changes", "HfO2 with 4 Gd on cation sites, 2 X on cation sites and 2 anion vacancies, in a cell of 32 formula units, stress-free: the element X changes", "HfO2 with 2n Gd on cation sites, n Ti on cation sites and n anion vacancies, in a cell of 32 formula units, stress-free: the number n changes"], "method": "Plane-wave PAW DFT in our DFT code, with static nuclei, in a neutral periodic cell of 32 formula units, Hf26Gd4Ti2O62. Structures were searched with the learned potential PET-MAD, which also proposed the steps, and relaxed on r²SCAN+rVV10's forces at the k-point (¼, ¼, ¼). Values in r²SCAN, PBEsol and LDA are each relaxed again in that functional, on its own lattice, and HSE06's are single points on the r²SCAN+rVV10 structures. Energies, gaps and charges are taken on four k-points that include Γ, after a search for lower electronic states, which also tries spin in the main method, and in the others if the gap is narrow. A gap is between the last filled and the first empty level there, a defect's included. The smooth cutoff is centred at 570 eV, or 510 eV in HSE06. The cell's edges are free and its angles held, but for the monoclinic phase's own. The polar phase's long axis is a, its polar and spacer layers alternate along b, and its polar axis is c. Space groups are those of the pure oxides. Each phase was tested for a plateau by relaxing its atoms further, towards 0.001 eV/Å, and then its cell if they moved, and any fall of over 0.5 meV per formula unit was kept. The cations are in one fixed quasi-random arrangement. The 4f shell of Gd is held in the core. Coordinations are Hoppe's effective ones, with their weighted bond lengths. PET-MAD tried each compensating vacancy or guest anion on each site in turn, separately in each stress-free phase. With several such vacancies that reaches only a few of their arrangements, so a phase's lowest one may lie several to tens of meV per formula unit under the one that is given. The search for the tetragonal phase leans against forms in which Hf and Zr lose their eighth bond, and of two searches for a sevenfold phase, one that keeps it whole is preferred to one that half collapses. Two cells' levels are lined up by the mean electrostatic potential at their O atoms. There is no vibrational, surface or interface energy.", "known_errors": ["The checks against measurements give mean differences, for r²SCAN+rVV10 unless another method is named. Our marks were set beforehand. A value's is in brackets, and changes between compositions or stresses have to be within 50% of their size, with 80% going the right way.", "The polar phase's lattice constants, against measured ones of HfO2 with Ce, Y or Zr and of ZrO2: 0.6% off on 16 values (mark 1%). This met our marks.", "The HSE06 gap, against a film of Hf0.5Zr0.5O2: 6% too high on 1 value (mark 10%). This met our marks.", "The tetragonal phase's energy over the monoclinic's at 0 K, against the heats of that change in hot HfO2 and ZrO2: 28% too high on 2 values (mark 30%); the change is 98% off. This missed our marks.", "Whether the dopants with which one lab found a high remanent polarisation (Y, La, Sr, Ba, Nd, Sm and Er) favour polar over monoclinic HfO2, at 6.25%, more than those with a low one (Al, Ga, In, Mg, Co and Ni): 42 of 42 pairs go the right way. This met our marks. The order within either group wasn't tested.", "Which way HfO2's phases move with more Y, Sr, Ba, Mg or Ce, against experiment: 5 of 6 go the right way. This met our marks. The wrong one is Mg's.", "Other dopants weren't checked, nor the effects of vacancies or strain.", "VASP's r²SCAN+rVV10 differs by 6% on 23 energies (of 36 meV per formula unit on average).", "In undoped crystals, on 33 energies (of 47 meV per formula unit on average), the differences from the RPA are 6% for r²SCAN+rVV10, 33% for r²SCAN, 13% for PBEsol, 35% for LDA and 50% for HSE06.", "A doped cell's stress-free phases are searched twice, the second time harder. So a lower form may remain.", "Another quasi-random arrangement of the dopants changed 84 energies between phases by 24% on average, and 28 meV per formula unit at most."], "doubts": ["Some of these results are doubtful; see the notes after them."], "energy_over_the_polar_phase_meV_per_formula_unit": {"monoclinic (P2₁/c)": {"r²SCAN+rVV10": -14.8, "r²SCAN": -31.4, "PBEsol": -30.7, "LDA": -16.5, "HSE06": -38.4, "methods_agree_on_the_sign": "yes"}, "antipolar orthorhombic (Pbca)": {"r²SCAN+rVV10": -14.2, "r²SCAN": -13.3, "PBEsol": -10.3, "LDA": -9.5, "HSE06": -9.8, "methods_agree_on_the_sign": "yes"}, "tetragonal (P4₂/nmc)": {"r²SCAN+rVV10": -32.4, "r²SCAN": -29.7, "PBEsol": -31.6, "LDA": -38.4, "HSE06": -31.9, "methods_agree_on_the_sign": "yes"}, "non-polar orthorhombic (Pbcn)": {"r²SCAN+rVV10": 117.1, "r²SCAN": 74.1, "PBEsol": 104.2, "HSE06": 52.0, "methods_agree_on_the_sign": "yes among these, but there is no value in LDA"}}, "lowest_of_these": {"r²SCAN+rVV10": "tetragonal", "r²SCAN": "monoclinic or tetragonal (within 2 meV)", "PBEsol": "tetragonal or monoclinic (within 2 meV)", "LDA": "tetragonal", "HSE06": "monoclinic"}, "r²SCAN+rVV10_over_the_polar_phase_in_two_other_quasi_random_arrangements_searched_once_meV_per_formula_unit": [{"monoclinic": -11.8, "antipolar": 7.3, "tetragonal": -32.7, "Pbcn": 114.0}, {"monoclinic": -5.4, "antipolar": -17.0, "tetragonal": -28.6}], "changes": {"from": "HfO2, stress-free", "the monoclinic (P2₁/c) phase's energy over the polar phase's, in meV per formula unit": {"r²SCAN+rVV10": 29.4, "r²SCAN": 30.3, "PBEsol": 30.1, "LDA": 33.1, "HSE06": 30.9, "methods_agree_on_the_sign": "yes"}, "the antipolar orthorhombic (Pbca) phase's energy over the polar phase's, in meV per formula unit": {"r²SCAN+rVV10": 5.6, "r²SCAN": 2.7, "PBEsol": 6.4, "LDA": 9.1, "HSE06": 3.6, "methods_agree_on_the_sign": "yes"}, "the tetragonal (P4₂/nmc) phase's energy over the polar phase's, in meV per formula unit": {"r²SCAN+rVV10": -113.7, "r²SCAN": -112.4, "PBEsol": -106.9, "LDA": -106.7, "HSE06": -109.1, "methods_agree_on_the_sign": "yes"}, "the non-polar orthorhombic (Pbcn) phase's energy over the polar phase's, in meV per formula unit": {"r²SCAN+rVV10": 51.2, "r²SCAN": 53.7, "PBEsol": 41.6, "HSE06": 56.1, "methods_agree_on_the_sign": "yes among these, but there is no value in LDA"}, "the polar phase's gap, in eV": {"r²SCAN+rVV10": -1.6, "r²SCAN": -1.6, "PBEsol": -1.37, "LDA": -1.35, "HSE06": -1.54, "methods_agree_on_the_sign": "yes"}, "the polar phase's last filled and first empty levels, in eV": {"HSE06": [0.08, -1.47]}}, "phases": {"polar orthorhombic (Pca2₁)": {"search": "PET-MAD relaxed 171 starts, of which 171 kept this phase, and r²SCAN+rVV10 refined 18.", "r²SCAN+rVV10": {"a_b_c_A": [5.212, 5.08, 5.088], "volume_per_cation_site_A3": 33.68, "by_element": {"Gd": {"coordination": 6.9, "bond_A": 2.316, "bader_charge_e": 2.21}, "Hf": {"coordination": 6.6, "bond_A": 2.128, "bader_charge_e": 2.72}, "Ti": {"coordination": 5.4, "bond_A": 1.957, "bader_charge_e": 2.33}, "O": {"coordination": 3.3, "bond_A": 2.126, "bader_charge_e": -1.36}}, "mean_anion_shifts_from_fluorite_A": {"tetragonal_along_a": 0.266, "polar_along_c": 0.215, "antipolar_along_c": 0.204}, "rms_shift_from_the_pure_phase_A": 0.28}, "r²SCAN": {"a_b_c_A": [5.229, 5.092, 5.103]}, "PBEsol": {"a_b_c_A": [5.207, 5.076, 5.085]}, "LDA": {"a_b_c_A": [5.158, 5.036, 5.041]}, "gap_eV": {"r²SCAN+rVV10": 3.38, "r²SCAN": 3.38, "PBEsol": 3.01, "LDA": 3.02, "HSE06": 4.6}, "lowest_sites_found": [{"what": "anion vacancy", "bonded_sites": ["Hf", "Ti", "Ti"], "nearest_dopant_A": 2.0, "nearest_vacancy_A": 4.7}, {"what": "anion vacancy", "bonded_sites": ["Hf", "Hf", "Hf"], "nearest_dopant_A": 3.6, "nearest_vacancy_A": 4.7}]}, "monoclinic (P2₁/c)": {"search": "PET-MAD relaxed 171 starts, of which 171 kept this phase, and r²SCAN+rVV10 refined 18.", "r²SCAN+rVV10": {"a_b_c_A": [5.26, 5.14, 5.216], "angles_deg": [90.0, 90.0, 99.1], "volume_per_cation_site_A3": 34.8, "by_element": {"Gd": {"coordination": 6.4, "bond_A": 2.283, "bader_charge_e": 2.2}, "Hf": {"coordination": 6.5, "bond_A": 2.123, "bader_charge_e": 2.71}, "Ti": {"coordination": 5.3, "bond_A": 1.957, "bader_charge_e": 2.32}, "O": {"coordination": 3.3, "bond_A": 2.12, "bader_charge_e": -1.35}}}, "r²SCAN": {"a_b_c_A": [5.303, 5.168, 5.217], "angles_deg": [90.0, 90.0, 99.4]}, "PBEsol": {"a_b_c_A": [5.276, 5.15, 5.208], "angles_deg": [90.0, 90.0, 99.6]}, "LDA": {"a_b_c_A": [5.212, 5.098, 5.17], "angles_deg": [90.0, 90.0, 99.4]}, "gap_eV": {"r²SCAN+rVV10": 3.3, "r²SCAN": 3.25, "PBEsol": 2.9, "LDA": 2.9, "HSE06": 4.54}, "last_filled_and_first_empty_levels'_shifts_from_the_polar_phase_eV": {"HSE06": [0.03, -0.03]}, "lowest_sites_found": [{"what": "anion vacancy", "bonded_sites": ["Gd", "Hf", "Ti"], "nearest_dopant_A": 2.1, "nearest_vacancy_A": 2.6}, {"what": "anion vacancy", "bonded_sites": ["Gd", "Hf", "Ti"], "nearest_dopant_A": 2.1, "nearest_vacancy_A": 2.6}]}, "antipolar orthorhombic (Pbca)": {"search": "PET-MAD relaxed 171 starts, of which 171 kept this phase, and r²SCAN+rVV10 refined 18.", "r²SCAN+rVV10": {"a_b_c_A": [5.228, 5.032, 5.113], "volume_per_cation_site_A3": 33.63, "by_element": {"Gd": {"coordination": 7.0, "bond_A": 2.341, "bader_charge_e": 2.21}, "Hf": {"coordination": 6.6, "bond_A": 2.123, "bader_charge_e": 2.72}, "Ti": {"coordination": 5.0, "bond_A": 1.947, "bader_charge_e": 2.32}, "O": {"coordination": 3.3, "bond_A": 2.12, "bader_charge_e": -1.36}}}, "r²SCAN": {"a_b_c_A": [5.241, 5.047, 5.127]}, "PBEsol": {"a_b_c_A": [5.222, 5.03, 5.11]}, "LDA": {"a_b_c_A": [5.171, 4.99, 5.066]}, "gap_eV": {"r²SCAN+rVV10": 3.53, "r²SCAN": 3.54, "PBEsol": 3.17, "LDA": 3.18, "HSE06": 4.79}, "last_filled_and_first_empty_levels'_shifts_from_the_polar_phase_eV": {"HSE06": [-0.07, 0.13]}, "lowest_sites_found": [{"what": "anion vacancy", "bonded_sites": ["Gd", "Hf", "Hf"], "nearest_dopant_A": 2.0, "nearest_vacancy_A": 5.3}, {"what": "anion vacancy", "bonded_sites": ["Gd", "Hf", "Hf"], "nearest_dopant_A": 2.0, "nearest_vacancy_A": 5.3}]}, "tetragonal (P4₂/nmc)": {"search": "PET-MAD relaxed 187 starts, of which 186 kept this phase, and r²SCAN+rVV10 refined 18.", "r²SCAN+rVV10": {"a_b_c_A": [5.114, 5.13, 5.103], "volume_per_cation_site_A3": 33.47, "by_element": {"Gd": {"coordination": 7.7, "bond_A": 2.366, "bader_charge_e": 2.23}, "Hf": {"coordination": 6.7, "bond_A": 2.134, "bader_charge_e": 2.73}, "Ti": {"coordination": 5.0, "bond_A": 1.944, "bader_charge_e": 2.33}, "O": {"coordination": 3.4, "bond_A": 2.136, "bader_charge_e": -1.36}}, "rms_shift_from_the_pure_phase_A": 0.41, "share_of_Hf_and_Zr_with_eight_bonds_of_those_that_vacancies_allow": 0.26}, "r²SCAN": {"a_b_c_A": [5.13, 5.145, 5.117]}, "PBEsol": {"a_b_c_A": [5.11, 5.126, 5.101]}, "LDA": {"a_b_c_A": [5.064, 5.08, 5.056]}, "gap_eV": {"r²SCAN+rVV10": 3.44, "r²SCAN": 3.45, "PBEsol": 3.08, "LDA": 3.07, "HSE06": 4.71}, "last_filled_and_first_empty_levels'_shifts_from_the_polar_phase_eV": {"HSE06": [-0.07, 0.05]}, "note": "It's nearer to the cubic phase than to the tetragonal one, and that shift is from the cubic one.", "lowest_sites_found": [{"what": "anion vacancy", "bonded_sites": ["Hf", "Hf", "Hf", "Ti"], "nearest_dopant_A": 2.2, "nearest_vacancy_A": 5.7}, {"what": "anion vacancy", "bonded_sites": ["Hf", "Hf", "Hf", "Hf"], "nearest_dopant_A": 4.2, "nearest_vacancy_A": 5.7}]}, "non-polar orthorhombic (Pbcn)": {"search": "PET-MAD relaxed 355 starts, of which 135 kept this phase, and r²SCAN+rVV10 refined 18.", "r²SCAN+rVV10": {"a_b_c_A": [5.648, 5.023, 5.212], "volume_per_cation_site_A3": 36.97, "by_element": {"Gd": {"coordination": 5.9, "bond_A": 2.29, "bader_charge_e": 2.23}, "Hf": {"coordination": 5.6, "bond_A": 2.074, "bader_charge_e": 2.72}, "Ti": {"coordination": 4.5, "bond_A": 1.903, "bader_charge_e": 2.33}, "O": {"coordination": 2.8, "bond_A": 2.074, "bader_charge_e": -1.36}}}, "r²SCAN": {"a_b_c_A": [5.703, 5.019, 5.238]}, "PBEsol": {"a_b_c_A": [5.661, 5.018, 5.211]}, "gap_eV": {"r²SCAN+rVV10": 3.68, "r²SCAN": 3.69, "PBEsol": 3.34, "HSE06": 4.93}, "last_filled_and_first_empty_levels'_shifts_from_the_polar_phase_eV": {"HSE06": [-0.29, 0.05]}, "lowest_sites_found": [{"what": "anion vacancy", "bonded_sites": ["Hf", "Hf", "Ti"], "nearest_dopant_A": 2.0, "nearest_vacancy_A": 2.7}, {"what": "anion vacancy", "bonded_sites": ["Hf", "Hf", "Hf"], "nearest_dopant_A": 3.7, "nearest_vacancy_A": 2.7}]}}, "r²SCAN+rVV10_structure_of_the_polar_phase": {"cell_A": [[10.423, 0.0, 0.0], [0.0, 10.159, 0.0], [0.0, 0.0, 10.176]], "fractional_positions": {"Gd": "0.0044 0.0001 0.9996; 0.5044 0.4973 0.5045; 0.4929 0.7457 0.7510; 0.7419 0.4973 0.2508", "Hf": "0.0175 0.0061 0.5018; 0.9865 0.2308 0.2482; 0.0073 0.2456 0.7375; 0.0251 0.5145 0.0109; 0.0154 0.5157 0.4860; 0.9794 0.7509 0.2524; 0.9830 0.7387 0.7470; 0.2362 0.0081 0.2522; 0.2358 0.0058 0.7513; 0.2432 0.2479 0.9917; 0.2654 0.2460 0.4888; 0.2322 0.5146 0.7378; 0.2705 0.7395 0.0001; 0.2681 0.7491 0.5005; 0.5127 0.0102 0.0062; 0.5140 0.0093 0.5018; 0.4801 0.2411 0.7543; 0.5148 0.5051 0.9975; 0.4868 0.7372 0.2499; 0.7308 0.0049 0.2559; 0.7352 0.0136 0.7506; 0.7543 0.2356 0.0060; 0.7711 0.2425 0.5071; 0.7391 0.5065 0.7488; 0.7642 0.7346 0.9990; 0.7620 0.7407 0.5007", "Ti": "0.2325 0.5349 0.2553; 0.4933 0.2300 0.2549", "O": "0.1344 0.1476 0.1288; 0.1175 0.1490 0.3776; 0.1394 0.1419 0.6228; 0.1201 0.1395 0.8699; 0.1817 0.4052 0.1225; 0.1763 0.4140 0.3887; 0.0858 0.3964 0.6313; 0.1156 0.3791 0.8784; 0.1289 0.6483 0.1301; 0.1193 0.6505 0.3695; 0.1278 0.6453 0.6200; 0.1246 0.6379 0.8747; 0.0666 0.9161 0.1973; 0.1842 0.9154 0.4308; 0.0649 0.9082 0.6795; 0.1877 0.8977 0.9211; 0.3812 0.1402 0.1306; 0.3672 0.0991 0.3776; 0.3844 0.1180 0.6228; 0.3648 0.1018 0.8797; 0.4109 0.3369 0.3764; 0.3315 0.3558 0.6507; 0.4047 0.3466 0.9244; 0.3796 0.5948 0.1308; 0.3572 0.6159 0.3678; 0.3654 0.6129 0.6259; 0.3645 0.5967 0.8802; 0.3157 0.8427 0.1807; 0.4378 0.8390 0.4322; 0.3173 0.8545 0.6667; 0.4369 0.8375 0.9508; 0.6329 0.1362 0.1279; 0.6118 0.1447 0.3725; 0.6384 0.1566 0.6264; 0.6112 0.1454 0.8792; 0.5580 0.3775 0.1651; 0.6795 0.3928 0.4351; 0.5738 0.4054 0.7057; 0.6877 0.4046 0.9383; 0.6225 0.6415 0.1214; 0.6206 0.6519 0.3728; 0.6439 0.6370 0.6247; 0.6317 0.6341 0.8801; 0.5622 0.9132 0.1869; 0.6855 0.9162 0.4354; 0.5716 0.9329 0.6798; 0.6860 0.9151 0.9317; 0.8679 0.1142 0.1385; 0.8711 0.1127 0.3787; 0.8907 0.1050 0.6291; 0.8661 0.1471 0.8732; 0.9054 0.3581 0.0995; 0.9223 0.3611 0.3866; 0.8386 0.3464 0.6738; 0.8897 0.6187 0.1219; 0.8715 0.6185 0.3775; 0.8867 0.6063 0.6227; 0.8807 0.5774 0.8760; 0.8149 0.8459 0.1733; 0.9303 0.8465 0.4302; 0.8146 0.8414 0.6823; 0.9256 0.8187 0.9205"}}, "notes_on_the_results": {"doubts": ["The cell that is listed as the polar phase is strongly distorted, and lies 26% of the way to the antipolar phase. The other energies count from it.", "The cell that is listed as tetragonal is so only on average. It has distorted with the cell's own period, and only 26% of the Hf and Zr that could have eight bonds keep them. An undistorted tetragonal phase would lie higher.", "In LDA, the Pbcn phase relaxed to a structure nearer to the tetragonal phase. It ended 0.30 Å rms from the pure tetragonal phase, with 1 atom over 0.7 Å from its sites, and 16% of the way to the antipolar phase."]}, "run_times": ["one phase's search with PET-MAD, and its r²SCAN+rVV10 relaxations in our DFT code, 20 runs (94 atoms): 941 to 11,483 s each on 8 vCPUs (AMD EPYC, Intel Xeon).", "tighter r²SCAN+rVV10 relaxations of the phases in our DFT code, 14 runs (94 atoms): 59 to 158 s each on 8 vCPUs (AMD EPYC, Intel Xeon).", "r²SCAN+rVV10 single points in our DFT code, with a search for lower electronic states and Bader charges (94 atoms): 5,004 s on 8 vCPUs (Intel Xeon).", "the phases, bands and saddle relaxed again in r²SCAN, in our DFT code, with steps from PET-MAD (94 atoms): 3,635 s on 8 vCPUs (Intel Xeon).", "tighter r²SCAN relaxations of the phases in our DFT code (94 atoms): 497 s on 8 vCPUs (Intel Xeon).", "r²SCAN single points in our DFT code, with a search for lower electronic states (94 atoms): 939 s on 8 vCPUs (Intel Xeon).", "the phases, bands and saddle relaxed again in PBEsol, in our DFT code, with steps from PET-MAD (94 atoms): 3,593 s on 8 vCPUs (Intel Xeon).", "tighter PBEsol relaxations of the phases in our DFT code (94 atoms): 342 s on 8 vCPUs (Intel Xeon).", "PBEsol single points in our DFT code, with a search for lower electronic states (94 atoms): 870 s on 8 vCPUs (AMD EPYC 9755).", "the phases, bands and saddle relaxed again in LDA, in our DFT code, with steps from PET-MAD (94 atoms): 2,150 s on 8 vCPUs (AMD EPYC).", "tighter LDA relaxations of the phases in our DFT code (94 atoms): 217 s on 8 vCPUs (Intel Xeon).", "LDA single points in our DFT code, with a search for lower electronic states (94 atoms): 641 s on 8 vCPUs (Intel Xeon).", "HSE06 single points in our DFT code, with a search for lower electronic states (94 atoms): 5,521 s on 16 vCPUs (Intel Xeon).", "r²SCAN+rVV10 single points in our DFT code, with a search for lower electronic states, 2 runs (94 atoms): 378 to 381 s each on 8 vCPUs (Intel Xeon).", "HSE06 single points in our DFT code, with a search for lower electronic states (94 atoms): 15 s on one H100."]}